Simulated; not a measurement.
{"formula": "Ti4Rh2Pd3", "space_group": "C2/m", "property": "plasma frequency and Fermi velocity", "method": {"name": "r²SCAN", "program": "The DFT code and BoltzTraP2 26.3.1", "known_error": "In our tests on 28 metals, its plasma frequencies missed the measured ones by 13% in the median and were mostly too high, most of all in the magnets Fe and FeSn, at 1.7 and 2.6 times the measured."}, "notes": ["BoltzTraP2 interpolated the bands from 3562 irreducible k-points. The sums over the Fermi surface are at 300 K, without spin–orbit coupling. The plasma frequency is Drude's, unscreened. All electrons are taken to have one mean free path λ, which isn't calculated. Correlations that make electrons heavier are left out.", "These are the figures of the magnetic order that is given, and can change much with that order."], "caution": "The crystal's structure or ground state is in some doubt; see the notes after the results.", "values": {"plasma_frequency_eV": 2.88, "rms_fermi_velocity_1e5_m_per_s": 2.5, "resistivity_times_mean_free_path_1e-16_ohm_m2": 16.9, "lowest_plasma_frequency_eV": 2.56, "highest_plasma_frequency_eV": 3.35, "resistivity_times_mean_free_path_along_best_axis_1e-16_ohm_m2": 12.0, "resistivity_times_mean_free_path_along_worst_axis_1e-16_ohm_m2": 21.7, "spin_polarisation_of_current_percent": -16}, "structure": {"cell": {"a": 8.433, "b": 3.919, "c": 8.374, "beta": 101.43}, "sites": [["Ti", "4i", 0.0283, 0, 0.3362], ["Ti", "4i", 0.3328, 0, 0.1155], ["Rh", "4i", 0.328, 0, 0.7879], ["Pd", "2a", 0, 0, 0], ["Pd", "4i", 0.3393, 0, 0.4376]], "relaxed_in": "r²SCAN", "starting_structure": "a calculated one from the Alexandria database"}, "ground_state": {"method": "r²SCAN", "program": "dft", "energy_above_hull_meV_per_atom": 66, "magnetic_order": "ferromagnetic", "kind_of_order_is_decided_in_this_method": false}, "notes_on_the_results": {"notes": ["The plasma frequency is 3.35 eV at 12° from [10−1], 2.67 at 13° from [101] and 2.56 along b, with a root mean square of 2.88.", "The resistivity times λ is 12.0 × 10⁻¹⁶ Ω m² at 14° from [10−1], 20.8 at 14° from [101] and 21.7 along b, with a harmonic mean of 16.9.", "The mean plasma frequency is 1.86 eV for the majority spin and 2.19 eV for the minority spin, which add in squares. In these sums the two spins have 0.44 and 0.32 states per eV and atom, with root-mean-square velocities of 2.13 and 2.95 × 10⁵ m/s. With one relaxation time, the current's spin polarisation is 16%, in favour of the minority spin.", "The remaining notes are on the crystal's structure and ground state.", "The magnetic order is undecided, since the lowest states are too close to rank with confidence. DFT often gives a metal weak moments that the real one lacks, so this one's may not be real."]}, "run_times": {"this_property": ["r²SCAN single point with band energies, 14 runs (9 atoms, 784 k-points, spin-polarised): from 28 s (bands at 405 k-points) to 57 s (bands at 593 k-points) on 16 vCPUs (AMD EPYC), summing to 10 min.", "BoltzTraP2, band interpolation and Boltzmann transport, 3 runs (9 atoms, 13 bands): from 4 s (164 irreducible k-points) to 12 s (1,214 irreducible k-points) on 4 vCPUs (AMD EPYC), summing to 20 s.", "BoltzTraP2, band interpolation and Boltzmann transport (9 atoms, 13 bands, 3,562 irreducible k-points): 35 s on 32 vCPUs (AMD EPYC).", "Together these used 3.0 vCPU-hours."]}}